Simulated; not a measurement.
{"formula": "EuIrGe2", "space_group": "Cmcm", "property": "electric field gradients and quadrupole couplings", "method": {"name": "r²SCAN", "program": "dft", "known_error": "These runs use the DFT code's usual PAW data, as the ground state did."}, "notes": ["The gradients are for atoms at rest. Vzz is the tensor's principal value of largest size. A coupling is the size of eQVzz/h, for the isotope's tabulated quadrupole moment Q (Stone, IAEA, INDC(NDS)-0833, 2021). A site's number counts its element's sites in the structure's order.", "Spin–orbit coupling is left out, which can move the gradients at and beside Eu and Ir. In our tests it moved some heavy elements' by next to nothing, and Bi's in Bi₂Se₃ by over half.", "We haven't compared a gradient at Eu with measurement, so the known error doesn't cover it.", "The gradients are those of the magnetic state, whose order, uneven filling of the orbitals or slight distortion can give a site a gradient or an asymmetry that the structure's symmetry forbids. Where it makes a site's atoms differ, the largest is given. An NQR line leaves out the hyperfine field of that order, which would split it.", "The remaining notes are on the crystal's structure and ground state.", "r²SCAN puts Eu's filled 4f levels too high, which narrows the gap of a compound of divalent Eu or closes it, and its volume can be 5% too small. It also binds trivalent Eu too weakly, by about 0.6 eV for each Eu atom beyond its usual error, in our test against measurement.", "r²SCAN can choose the wrong magnetic order in a metal."], "caution": "Some of these results are doubtful; see the notes after them.", "structure": {"cell": {"a": 4.43, "b": 17.299, "c": 4.281}, "sites": [["Eu", "4c", 0, 0.1068, 0.25], ["Ir", "4c", 0, 0.3199, 0.25], ["Ge", "4c", 0, 0.4588, 0.25], ["Ge", "4c", 0, 0.7518, 0.25]], "relaxed_in": "r²SCAN", "starting_structure": "a calculated one from the Materials Project"}, "values": {"sites": {"Eu": {"Vzz_1e21_V_per_m2": 4.9, "asymmetry": 0.23, "isotope": "151Eu", "quadrupole_coupling_size_MHz": 107, "highest_NQR_line_MHz": 31.8}, "Ir": {"Vzz_1e21_V_per_m2": 6.06, "asymmetry": 0.79, "Vzz_axis": "along c", "isotope": "191Ir", "quadrupole_coupling_size_MHz": 120, "highest_NQR_line_MHz": 65.8}, "Ge1": {"Vzz_1e21_V_per_m2": 9.52, "asymmetry": 0.32, "isotope": "73Ge", "quadrupole_coupling_size_MHz": 45.1, "highest_NQR_line_MHz": 7.46}, "Ge2": {"Vzz_1e21_V_per_m2": -3.47, "asymmetry": 0.46, "isotope": "73Ge", "quadrupole_coupling_size_MHz": 16.4, "highest_NQR_line_MHz": 2.69}}}, "ground_state": {"method": "r²SCAN", "program": "dft", "energy_above_hull_meV_per_atom": 0, "magnetic_order": "antiferromagnetic"}, "notes_on_the_results": {"notes": ["By Löwdin's projections in the DFT code, Ir's d orbitals hold 8.11 electrons, and dxy + dx²−y² − (dxz + dyz)/2 − dz² is 0.00, with z along the axis of Vzz. These counts move charge from anions to cations, so they compare only between sites with like neighbours, and to about 0.03 electron. A positive imbalance makes Vzz more positive, but uneven p orbitals, which aren't counted, often outweigh it.", "The gradient at Ir is less sure than the known error says.", "At Eu, Ge1 and Ge2, a coarser mesh of k-points may change the gradient by up to a quarter, or by 0.04 × 10²¹ V/m² where it is small."]}, "run_times": {"this_property": ["r²SCAN single point with electric field gradients (16 atoms, 560 k-points, spin-polarised): 4.3 min on 16 vCPUs (Intel Xeon).", "r²SCAN single point with electric field gradients on a coarser k-mesh as a check (16 atoms, 294 k-points, spin-polarised): 56 s on 16 vCPUs (Intel Xeon).", "r²SCAN single point (16 atoms, 288 k-points, spin-polarised): 76 s on 16 vCPUs (AMD EPYC).", "Together these used 1.7 vCPU-hours."]}}